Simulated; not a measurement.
{"formula": "AgInO2", "space_group": "R-3m", "property": "relaxed structure and ground state", "method": {"name": "revPBE", "program": "dft", "in_general": "The crystal is relaxed with density functional theory in a plane-wave PAW code, using revPBE, a GGA functional, with spin. DFT starts from a learned potential's guess (PET-MAD or PET-OMat) where that lies near the starting structure, and from the starting structure too where the guess goes far. A few collinear magnetic orders are tried wherever a moment survives, and the relaxation keeps the starting symmetry unless such an order lowers it. All this is at 0 K, for perfectly ordered crystals, without zero-point energy, spin–orbit coupling, a Hubbard U or long-range dispersion forces."}, "structure": {"cell": {"a": 3.367, "c": 19.23}, "sites": [["Ag", "3a", 0, 0, 0], ["In", "3b", 0, 0, 0.5], ["O", "6c", 0, 0, 0.1103]], "relaxed_in": "revPBE", "starting_structure": "a measured one from the Crystallography Open Database", "before_relaxation": {"space_group": "R-3m", "cell": {"a": 3.277, "c": 18.878}, "sites": [["Ag", "3a", 0, 0, 0], ["In", "3b", 0, 0, 0.5], ["O", "6c", 0, 0, 0.11]]}}, "values": {"volume_Å3_per_atom": 15.73, "density_g_per_cm3": 6.72, "formation_energy_eV_per_atom": -0.93, "band_gap_eV": 0.21, "least_direct_gap_eV": 0.88, "magnetic_order": "none"}, "measured": ["Measured at an unlisted temperature: a = 3.277 Å and c = 18.878 Å (Köhler and Jansen, Journal of Solid State Chemistry, 1987; COD 1509397). The relaxed volume is 7.5% larger. In the measured cell, the relaxed fractional coordinates put every atom within 0.01 Å of its measured place."], "notes_on_the_results": {"notes": ["Relaxed AgInO₂: space group R-3m, 4 atoms in the primitive cell, 15.73 Å³ per atom, 6.72 g/cm³", "Neighbours: Ag has 2 O at 2.12 Å (180° apart). In has 6 O at 2.23 Å [InO₆ octahedron, angles 82 to 98°]. O has 1 Ag at 2.12 Å and 3 In at 2.23 Å. The shortest Ag–Ag distance is 3.37 Å, In–In 3.37 Å and Ag–In 3.75 Å.", "Formation energy: −0.930 eV per atom, from fcc Ag (space group Fm-3m), tetragonal In (space group I4/mmm) and O₂ molecules.", "Magnetism: no moments. No lower state came from starting with parallel or opposed spins.", "Band gap (revPBE): 0.21 eV, indirect, from a point near k = (0.21, 0.4, 1) to Γ. The least direct gap is 0.88 eV, at Γ. Here k is in the reciprocal axes of the conventional cell."]}, "run_times": {"this_calculation": ["revPBE single point, 6 runs: from 3 s (4 atoms, 196 k-points, spin-polarised) to 4 s (4 atoms, 722 k-points) on 4 vCPUs (AMD EPYC), summing to 21 s.", "revPBE relaxation (4 atoms, 432 k-points, 6 steps): 5 s on 4 vCPUs (AMD EPYC).", "revPBE single point with band energies, 2 runs (4 atoms, 432 k-points): 3 s (bands at 33 k-points) and 4 s (bands at 214 k-points) on 4 vCPUs (AMD EPYC).", "Together these used 2.2 vCPU-minutes."]}}